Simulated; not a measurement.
{"formula": "Pd4Te3Se2", "space_group": "C2/m", "property": "plasma frequency and Fermi velocity", "method": {"name": "r²SCAN", "program": "The DFT code and BoltzTraP2 26.3.1", "known_error": "In our tests on 28 metals, its plasma frequencies missed the measured ones by 13% in the median and were mostly too high, most of all in the magnets Fe and FeSn, at 1.7 and 2.6 times the measured."}, "notes": ["BoltzTraP2 interpolated the bands from 6464 irreducible k-points. The sums over the Fermi surface are at 300 K, without spin–orbit coupling. The plasma frequency is Drude's, unscreened. All electrons are taken to have one mean free path λ, which isn't calculated. Correlations that make electrons heavier are left out."], "structure": {"cell": {"a": 12.531, "b": 3.863, "c": 8.617, "beta": 111.68}, "sites": [["Pd", "4i", 0.0238, 0, 0.6858], ["Pd", "4i", 0.3339, 0, 0.8862], ["Te", "2a", 0, 0, 0], ["Te", "4i", 0.3698, 0, 0.6025], ["Se", "4i", 0.3291, 0, 0.1781]], "relaxed_in": "r²SCAN", "starting_structure": "a calculated one from the Alexandria database"}, "values": {"plasma_frequency_eV": 3.78, "rms_fermi_velocity_1e5_m_per_s": 5.24, "resistivity_times_mean_free_path_1e-16_ohm_m2": 19.5, "lowest_plasma_frequency_eV": 2.64, "highest_plasma_frequency_eV": 4.66, "resistivity_times_mean_free_path_along_best_axis_1e-16_ohm_m2": 13.6, "resistivity_times_mean_free_path_along_worst_axis_1e-16_ohm_m2": 35.3}, "ground_state": {"method": "r²SCAN", "program": "dft", "energy_above_hull_meV_per_atom": 75, "magnetic_order": "none"}, "notes_on_the_results": {"notes": ["The plasma frequency is 4.66 eV along b, 3.78 at 6° from the normal to the bc plane and 2.64 at 6° from c, with a root mean square of 3.78. On their own k-mesh, these sums have 0.43 states per eV and atom at the Fermi level.", "The resistivity times λ is 13.6 × 10⁻¹⁶ Ω m² along b, 19.3 at 8° from the normal to the bc plane and 35.3 at 8° from c, with a harmonic mean of 19.5."]}, "run_times": {"this_property": ["r²SCAN single point with band energies, 15 runs (9 atoms, 240 k-points): from 15 s (bands at 121 k-points) to 57 s (bands at 1,077 k-points) on 16 vCPUs, summing to 6.3 min.", "BoltzTraP2, band interpolation and Boltzmann transport, 4 runs (9 atoms, 6 bands): from 3 s (121 irreducible k-points) to 28 s (2,181 irreducible k-points) on 4 vCPUs (AMD EPYC), summing to 42 s.", "BoltzTraP2, band interpolation and Boltzmann transport (9 atoms, 6 bands, 6,464 irreducible k-points): 1.7 min on 32 vCPUs (Intel Xeon).", "Together these used 2.6 vCPU-hours."]}}